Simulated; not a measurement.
{"formula": "MnPO3F·2H2O", "space_group": "P-1", "property": "Bader charges", "method": {"name": "r²SCAN+U+rVV10 (U = 1.7 eV on Mn), with Bader's analysis of the density", "program": "our DFT code", "known_error": "In our tests on over 100 crystals, our DFT code's and VASP's mean charges of an element differed by 0.01 e in the median, and by about 0.3 e at most, in perchlorates, where our DFT code's match a calculation with all the electrons."}, "notes": ["Sites are numbered by element in the order of the structure's list, and are given only where an element's atoms differ by 0.05 e or more.", "A Bader charge is not an oxidation state: in a salt it's usually smaller, and in an alloy it also counts how the atoms share the space.", "Our own script averages the atoms' charges, and gives any maximum of the density on a bond between two like atoms of a non-metal or metalloid to those atoms.", "The remaining notes are on the crystal's structure and ground state.", "In our tests on oxides of divalent Mn or Ni, the gap in r²SCAN with a U was mostly too narrow, by up to 1.8 eV.", "r²SCAN+U+rVV10 can choose the wrong magnetic order, or give one to a crystal that really has none."], "structure": {"cell": {"a": 5.436, "b": 5.663, "c": 7.891, "alpha": 80.63, "beta": 75.77, "gamma": 71.15}, "sites": [["Mn", "2i", 0.0288, 0.2987, 0.1799], ["H", "2i", 0.2223, 0.5768, 0.4689], ["H", "2i", 0.2334, 0.8397, 0.4803], ["H", "2i", 0.2843, 0.6687, 0.185], ["H", "2i", 0.4691, 0.3926, 0.1965], ["P", "2i", 0.3524, 0.0859, 0.7992], ["O", "2i", 0.1967, 0.6947, 0.5536], ["O", "2i", 0.2057, 0.316, 0.8995], ["O", "2i", 0.2549, 0.86, 0.8679], ["O", "2i", 0.2855, 0.499, 0.2343], ["O", "2i", 0.3482, 0.9725, 0.2346], ["F", "2i", 0.2793, 0.1687, 0.6117]], "relaxed_in": "r²SCAN+U+rVV10 (U = 1.7 eV on Mn)", "starting_structure": "a calculated one from the Materials Project"}, "values": {"mean_charges_e": {"Mn": 1.63, "H": 0.63, "P": 3.88, "O": -1.44, "F": -0.85}, "charges_of_unlike_sites_e": {"O1": -1.26, "O2": -1.57, "O3": -1.55, "O4": -1.26, "O5": -1.56}, "mean_basin_volumes_Å3": {"Mn": 10.0, "H": 1.8, "P": 2.8, "O": 15.4, "F": 14.2}}, "ground_state": {"method": "r²SCAN+U+rVV10", "program": "our DFT code", "energy_above_hull_meV_per_atom": 10, "magnetic_order": "antiferromagnetic"}, "run_times": {"this_property": ["Our DFT code, r²SCAN+U+rVV10 single point with Bader charges (48 atoms, 105 k-points, spin-polarised): 2.2 min on 16 vCPUs (AMD EPYC)."]}}